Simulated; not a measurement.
{"material": "amorphous Y₀.₆P₀.₄O₁.₉ on 4H-SiC", "family": "amorphous insulators on GaN and silicon carbide", "design": {"channel": "4H-SiC", "host": "Y", "guest": "P", "share": 0.4, "nitrogen": 0}, "what": "one periodic stack of amorphous Y₀.₆P₀.₄O₁.₉ and 4H-SiC(0001), with two interfaces", "formula": "Y19C120H24O73P13Si120", "method": "Quenched from the melt with the learned potential PET-MAD, and partly relaxed in r²SCAN with the channel's inner planes held. The barriers use this stack's line-up, HSE06 edges for the channel, and dielectric-dependent PBE0 edges for the vibrating glass. The channel is two mirrored halves, whose backs are capped with hydrogen and face each other across a gap.", "check_against_measurements": {"summary": "Barriers for holes were compared with 18 photoemission values from three groups, mostly of simple oxides on GaN. A change of insulator within one group's values was 0.63 eV off, against 1.03 eV for predicting no change, but among the metal oxides alone it was hardly better than predicting no change. Barriers for electrons failed the same check (1.6 eV off, no better than no change), and oxynitrides, the interface's own dipole and the other properties are unchecked.", "properties": {"barrier for holes": {"bar": "missed, with an error in a change of 0.63 eV, where 0.5 was allowed and predicting no change gives 1.03", "least_change_taken_as_resolved": "0.65 eV"}}, "failed": {"barrier for electrons": "an error in a change of 1.63 eV, against a bar of 0.50 and 1.60 for predicting no change"}}, "known_limit": "Against 12 measured cases on GaN and SiC, ten of this method's conduction edges were within about 0.8 eV, as often high as low. MgO's was about 3 eV too low, and that of an oxide of Al and Ti 1.5 eV too high. So a change in the barrier for electrons between insulators was no better than predicting none.", "caveats": ["By our own rule, a cell is partly crystallised if its cations' strongest Bragg peak is over half a perfect crystal's. Glassy ones have 0.15 to 0.4 of it, and some lie between.", "The hybrid's gaps of these glasses can miss those of real films by about 2 eV either way. Silica's is 9.9 eV against a measured 8.9 (Afanas'ev and Stesmans, 2000), and MgO's barriers on GaN are 2.3 eV for holes and 0.1 for electrons, against a measured 1.2 and 2.8 (Supardan and colleagues, 2019)."], "quench_ps": 13.8, "partly_crystallised": false, "strongest_bragg_peak_of_the_cations": 0.195, "barriers_ev": {"electrons": 2.194, "holes": 2.123}, "r2scan_gap_at_one_k_point_ev": 2.339, "largest_force_left_ev_angstrom": 0.075, "structure_from_learned_potential": {"lattice_angstrom": [[9.228, 5.328, 0.0], [-9.228, 5.328, 0.0], [0.0, 0.0, 43.673]], "sites_fractional": [["Si", 0.9998, 0.5005, 0.6309], ["Si", 0.1616, 0.8304, 0.6279], ["Si", 0.0062, 0.0038, 0.6259], ["Si", 0.1683, 0.3364, 0.6274], ["Si", 0.3353, 0.6686, 0.628], ["Si", 0.3363, 0.1666, 0.6257], ["Si", 0.502, 0.5024, 0.6294], ["Si", 0.6701, 0.8412, 0.6273], ["Si", 0.4977, 0.0034, 0.6262], ["Si", 0.6741, 0.3431, 0.6289], ["Si", 0.8387, 0.6752, 0.6293], ["Si", 0.8377, 0.1656, 0.627], ["C", 0.1658, 0.6654, 0.614], ["C", 0.3309, 0.9989, 0.6126], ["C", 0.1727, 0.1712, 0.6125], ["C", 0.3369, 0.5026, 0.6134], ["C", 0.5024, 0.8385, 0.6136], ["C", 0.5033, 0.3356, 0.6141], ["C", 0.6678, 0.6711, 0.6149], ["C", 0.8366, 0.002, 0.6124], ["C", 0.6697, 0.1702, 0.6147], ["C", 0.838, 0.5068, 0.6142], ["C", 0.0012, 0.8356, 0.6122], ["C", 0.9994, 0.3348, 0.6141], ["Si", 0.1655, 0.6656, 0.5706], ["Si", 0.3323, 0.9994, 0.5694], ["Si", 0.1682, 0.1676, 0.5695], ["Si", 0.3341, 0.5004, 0.5703], ["Si", 0.5003, 0.834, 0.5699], ["Si", 0.5005, 0.3341, 0.5702], ["Si", 0.6667, 0.6674, 0.5706], ["Si", 0.8336, 0.0002, 0.5694], ["Si", 0.6675, 0.1676, 0.5702], ["Si", 0.8348, 0.5016, 0.5707], ["Si", 0.9999, 0.8329, 0.5697], ["Si", 0.9997, 0.3341, 0.5703], ["C", 0.1667, 0.5, 0.5556], ["C", 0.3333, 0.8333, 0.5556], ["C", 0.1667, 1.0, 0.5556], ["C", 0.3333, 0.3333, 0.5556], ["C", 0.5, 0.6667, 0.5556], ["C", 0.5, 0.1667, 0.5556], ["C", 0.6667, 0.5, 0.5556], ["C", 0.8333, 0.8333, 0.5556], ["C", 0.6667, 1.0, 0.5556], ["C", 0.8333, 0.3333, 0.5556], ["C", 0.0, 0.6667, 0.5556], ["C", 0.0, 0.1667, 0.5556], ["Si", 0.1667, 0.5, 0.5122], ["Si", 0.3333, 0.8333, 0.5122], ["Si", 0.1667, 1.0, 0.5122], ["Si", 0.3333, 0.3333, 0.5122], ["Si", 0.5, 0.6667, 0.5122], ["Si", 0.5, 0.1667, 0.5122], ["Si", 0.6667, 0.5, 0.5122], ["Si", 0.8333, 0.8333, 0.5122], ["Si", 0.6667, 1.0, 0.5122], ["Si", 0.8333, 0.3333, 0.5122], ["Si", 0.0, 0.6667, 0.5122], ["Si", 0.0, 0.1667, 0.5122], ["C", 0.1667, 0.6667, 0.4977], ["C", 0.3333, 0.0, 0.4977], ["C", 0.1667, 0.1667, 0.4977], ["C", 0.3333, 0.5, 0.4977], ["C", 0.5, 0.8333, 0.4977], ["C", 0.5, 0.3333, 0.4977], ["C", 0.6667, 0.6667, 0.4977], ["C", 0.8333, 0.0, 0.4977], ["C", 0.6667, 0.1667, 0.4977], ["C", 0.8333, 0.5, 0.4977], ["C", 0.0, 0.8333, 0.4977], ["C", 0.0, 0.3333, 0.4977], ["Si", 0.1667, 0.6667, 0.4545], ["Si", 0.3333, 0.0, 0.4545], ["Si", 0.1667, 0.1667, 0.4545], ["Si", 0.3333, 0.5, 0.4545], ["Si", 0.5, 0.8333, 0.4545], ["Si", 0.5, 0.3333, 0.4545], ["Si", 0.6667, 0.6667, 0.4545], ["Si", 0.8333, 0.0, 0.4545], ["Si", 0.6667, 0.1667, 0.4545], ["Si", 0.8333, 0.5, 0.4545], ["Si", 0.0, 0.8333, 0.4545], ["Si", 0.0, 0.3333, 0.4545], ["C", 1.0, 0.5, 0.4402], ["C", 0.1667, 0.8333, 0.4402], ["C", 0.0, 0.0, 0.4402], ["C", 0.1667, 0.3333, 0.4402], ["C", 0.3333, 0.6667, 0.4402], ["C", 0.3333, 0.1667, 0.4402], ["C", 0.5, 0.5, 0.4402], ["C", 0.6667, 0.8333, 0.4402], ["C", 0.5, 1.0, 0.4402], ["C", 0.6667, 0.3333, 0.4402], ["C", 0.8333, 0.6667, 0.4402], ["C", 0.8333, 0.1667, 0.4402], ["Si", 1.0, 0.5, 0.3969], ["Si", 0.1667, 0.8333, 0.3969], ["Si", 0.0, 0.0, 0.3969], ["Si", 0.1667, 0.3333, 0.3969], ["Si", 0.3333, 0.6667, 0.3969], ["Si", 0.3333, 0.1667, 0.3969], ["Si", 0.5, 0.5, 0.3969], ["Si", 0.6667, 0.8333, 0.3969], ["Si", 0.5, 1.0, 0.3969], ["Si", 0.6667, 0.3333, 0.3969], ["Si", 0.8333, 0.6667, 0.3969], ["Si", 0.8333, 0.1667, 0.3969], ["C", 0.1667, 0.6667, 0.3824], ["C", 0.3333, 0.0, 0.3824], ["C", 0.1667, 0.1667, 0.3824], ["C", 0.3333, 0.5, 0.3824], ["C", 0.5, 0.8333, 0.3824], ["C", 0.5, 0.3333, 0.3824], ["C", 0.6667, 0.6667, 0.3824], ["C", 0.8333, 0.0, 0.3824], ["C", 0.6667, 0.1667, 0.3824], ["C", 0.8333, 0.5, 0.3824], ["C", 0.0, 0.8333, 0.3824], ["C", 0.0, 0.3333, 0.3824], ["H", 0.1667, 0.6667, 0.3579], ["H", 0.3333, 0.0, 0.3579], ["H", 0.1667, 0.1667, 0.3579], ["H", 0.3333, 0.5, 0.3579], ["H", 0.5, 0.8333, 0.3579], ["H", 0.5, 0.3333, 0.3579], ["H", 0.6667, 0.6667, 0.3579], ["H", 0.8333, 0.0, 0.3579], ["H", 0.6667, 0.1667, 0.3579], ["H", 0.8333, 0.5, 0.3579], ["H", 0.0, 0.8333, 0.3579], ["H", 0.0, 0.3333, 0.3579], ["Si", 0.998, 0.5006, 0.0006], ["Si", 0.1695, 0.8393, 0.9975], ["Si", 0.9938, 0.0, 0.9988], ["Si", 0.1627, 0.3452, 0.9984], ["Si", 0.3381, 0.6743, 0.004], ["Si", 0.3364, 0.1753, 0.9994], ["Si", 0.5014, 0.51, 0.0025], ["Si", 0.6669, 0.8367, 0.004], ["Si", 0.5029, 0.0026, 0.9994], ["Si", 0.6628, 0.3324, 0.0002], ["Si", 0.8311, 0.6645, 0.9991], ["Si", 0.8309, 0.1712, 0.001], ["C", 0.1667, 0.6702, 0.0136], ["C", 0.3349, 0.0066, 0.0132], ["C", 0.1648, 0.1726, 0.0106], ["C", 0.3315, 0.5025, 0.0152], ["C", 0.5018, 0.8389, 0.017], ["C", 0.5007, 0.3406, 0.0141], ["C", 0.6688, 0.6703, 0.0161], ["C", 0.8331, 0.0037, 0.0149], ["C", 0.664, 0.1693, 0.0152], ["C", 0.8313, 0.4984, 0.0141], ["C", 1.0, 0.8356, 0.0126], ["C", 0.9995, 0.3369, 0.0153], ["Si", 0.1663, 0.6675, 0.0576], ["Si", 0.3336, 0.0013, 0.0569], ["Si", 0.166, 0.1676, 0.0566], ["Si", 0.3324, 0.4997, 0.0584], ["Si", 0.5004, 0.8348, 0.0591], ["Si", 0.5004, 0.3343, 0.0579], ["Si", 0.6674, 0.667, 0.0586], ["Si", 0.8336, 0.0006, 0.0581], ["Si", 0.666, 0.1672, 0.0579], ["Si", 0.8328, 0.4991, 0.0576], ["Si", 0.0001, 0.8339, 0.0568], ["Si", 0.0002, 0.3341, 0.058], ["C", 0.1667, 0.5, 0.0719], ["C", 0.3333, 0.8333, 0.0719], ["C", 0.1667, 1.0, 0.0719], ["C", 0.3333, 0.3333, 0.0719], ["C", 0.5, 0.6667, 0.0719], ["C", 0.5, 0.1667, 0.0719], ["C", 0.6667, 0.5, 0.0719], ["C", 0.8333, 0.8333, 0.0719], ["C", 0.6667, 1.0, 0.0719], ["C", 0.8333, 0.3333, 0.0719], ["C", 0.0, 0.6667, 0.0719], ["C", 0.0, 0.1667, 0.0719], ["Si", 0.1667, 0.5, 0.1153], ["Si", 0.3333, 0.8333, 0.1153], ["Si", 0.1667, 1.0, 0.1153], ["Si", 0.3333, 0.3333, 0.1153], ["Si", 0.5, 0.6667, 0.1153], ["Si", 0.5, 0.1667, 0.1153], ["Si", 0.6667, 0.5, 0.1153], ["Si", 0.8333, 0.8333, 0.1153], ["Si", 0.6667, 1.0, 0.1153], ["Si", 0.8333, 0.3333, 0.1153], ["Si", 0.0, 0.6667, 0.1153], ["Si", 0.0, 0.1667, 0.1153], ["C", 0.1667, 0.6667, 0.1297], ["C", 0.3333, 0.0, 0.1297], ["C", 0.1667, 0.1667, 0.1297], ["C", 0.3333, 0.5, 0.1297], ["C", 0.5, 0.8333, 0.1297], ["C", 0.5, 0.3333, 0.1297], ["C", 0.6667, 0.6667, 0.1297], ["C", 0.8333, 0.0, 0.1297], ["C", 0.6667, 0.1667, 0.1297], ["C", 0.8333, 0.5, 0.1297], ["C", 0.0, 0.8333, 0.1297], ["C", 0.0, 0.3333, 0.1297], ["Si", 0.1667, 0.6667, 0.173], ["Si", 0.3333, 0.0, 0.173], ["Si", 0.1667, 0.1667, 0.173], ["Si", 0.3333, 0.5, 0.173], ["Si", 0.5, 0.8333, 0.173], ["Si", 0.5, 0.3333, 0.173], ["Si", 0.6667, 0.6667, 0.173], ["Si", 0.8333, 0.0, 0.173], ["Si", 0.6667, 0.1667, 0.173], ["Si", 0.8333, 0.5, 0.173], ["Si", 0.0, 0.8333, 0.173], ["Si", 0.0, 0.3333, 0.173], ["C", 1.0, 0.5, 0.1873], ["C", 0.1667, 0.8333, 0.1873], ["C", 0.0, 0.0, 0.1873], ["C", 0.1667, 0.3333, 0.1873], ["C", 0.3333, 0.6667, 0.1873], ["C", 0.3333, 0.1667, 0.1873], ["C", 0.5, 0.5, 0.1873], ["C", 0.6667, 0.8333, 0.1873], ["C", 0.5, 1.0, 0.1873], ["C", 0.6667, 0.3333, 0.1873], ["C", 0.8333, 0.6667, 0.1873], ["C", 0.8333, 0.1667, 0.1873], ["Si", 1.0, 0.5, 0.2306], ["Si", 0.1667, 0.8333, 0.2306], ["Si", 0.0, 0.0, 0.2306], ["Si", 0.1667, 0.3333, 0.2306], ["Si", 0.3333, 0.6667, 0.2306], ["Si", 0.3333, 0.1667, 0.2306], ["Si", 0.5, 0.5, 0.2306], ["Si", 0.6667, 0.8333, 0.2306], ["Si", 0.5, 1.0, 0.2306], ["Si", 0.6667, 0.3333, 0.2306], ["Si", 0.8333, 0.6667, 0.2306], ["Si", 0.8333, 0.1667, 0.2306], ["C", 0.1667, 0.6667, 0.2451], ["C", 0.3333, 0.0, 0.2451], ["C", 0.1667, 0.1667, 0.2451], ["C", 0.3333, 0.5, 0.2451], ["C", 0.5, 0.8333, 0.2451], ["C", 0.5, 0.3333, 0.2451], ["C", 0.6667, 0.6667, 0.2451], ["C", 0.8333, 0.0, 0.2451], ["C", 0.6667, 0.1667, 0.2451], ["C", 0.8333, 0.5, 0.2451], ["C", 0.0, 0.8333, 0.2451], ["C", 0.0, 0.3333, 0.2451], ["H", 0.1667, 0.6667, 0.2696], ["H", 0.3333, 0.0, 0.2696], ["H", 0.1667, 0.1667, 0.2696], ["H", 0.3333, 0.5, 0.2696], ["H", 0.5, 0.8333, 0.2696], ["H", 0.5, 0.3333, 0.2696], ["H", 0.6667, 0.6667, 0.2696], ["H", 0.8333, 0.0, 0.2696], ["H", 0.6667, 0.1667, 0.2696], ["H", 0.8333, 0.5, 0.2696], ["H", 0.0, 0.8333, 0.2696], ["H", 0.0, 0.3333, 0.2696], ["O", 0.8726, 0.9294, 0.8557], ["Y", 0.6949, 0.5799, 0.7015], ["O", 0.476, 0.1714, 0.7748], ["O", 0.1859, 0.8421, 0.9611], ["O", 0.165, 0.3321, 0.6638], ["O", 0.9862, 0.3438, 0.916], ["O", 0.5792, 0.9942, 0.893], ["P", 0.99, 0.7498, 0.7569], ["O", 0.4803, 0.0146, 0.6646], ["O", 0.8422, 0.8178, 0.9179], ["O", 0.8448, 0.6918, 0.6663], ["O", 0.2226, 0.4037, 0.8097], ["O", 0.1609, 0.1653, 0.7244], ["O", 0.7423, 0.2126, 0.758], ["Y", 0.1905, 0.6792, 0.6946], ["O", 0.2696, 0.1943, 0.7917], ["O", 0.8551, 0.9768, 0.71], ["Y", 0.7926, 0.5873, 0.9154], ["Y", 0.9292, 0.4335, 0.8568], ["O", 0.0026, 0.3664, 0.7482], ["O", 0.1929, 0.596, 0.924], ["O", 0.7576, 0.3834, 0.8944], ["P", 0.1251, 0.7593, 0.8628], ["O", 0.017, 0.0159, 0.6621], ["O", 0.0823, 0.7152, 0.7363], ["P", 0.4185, 0.6418, 0.7347], ["O", 0.8301, 0.1797, 0.9651], ["O", 0.2918, 0.5042, 0.719], ["O", 0.0758, 0.9025, 0.7717], ["O", 0.4996, 0.5438, 0.9644], ["O", 0.1518, 0.827, 0.665], ["O", 0.9693, 0.995, 0.9613], ["O", 0.7112, 0.7619, 0.8026], ["O", 0.5701, 0.671, 0.7261], ["Y", 0.6706, 0.8173, 0.8802], ["P", 0.4191, 0.0823, 0.6875], ["O", 0.7602, 0.4607, 0.7313], ["O", 0.7761, 0.4814, 0.8328], ["O", 0.7929, 0.1738, 0.8639], ["O", 0.9815, 0.6744, 0.8816], ["P", 0.6241, 0.0647, 0.8602], ["O", 0.3664, 0.8779, 0.7894], ["O", 0.1602, 0.3873, 0.9609], ["O", 0.3903, 0.5979, 0.8464], ["P", 0.4248, 0.283, 0.7792], ["Y", 0.067, 0.9529, 0.7022], ["O", 0.3846, 0.5992, 0.7686], ["Y", 0.7403, 0.4151, 0.7822], ["Y", 0.2632, 0.983, 0.8041], ["O", 0.936, 0.1461, 0.7786], ["P", 0.4939, 0.2648, 0.9387], ["O", 0.6692, 0.0445, 0.7074], ["O", 0.8393, 0.1462, 0.6664], ["O", 0.6484, 0.815, 0.9658], ["O", 0.5072, 0.493, 0.667], ["Y", 0.8471, 0.7255, 0.8326], ["O", 0.1276, 0.3851, 0.8611], ["O", 0.6347, 0.3125, 0.9613], ["P", 0.7617, 0.0044, 0.6879], ["O", 0.9933, 0.4894, 0.9625], ["O", 0.6011, 0.9341, 0.8412], ["O", 0.345, 0.1533, 0.6669], ["O", 0.8419, 0.0407, 0.9141], ["Y", 0.8015, 0.9047, 0.7637], ["O", 0.9131, 0.6466, 0.7837], ["O", 0.5327, 0.1918, 0.7088], ["O", 0.0806, 0.0606, 0.9096], ["O", 0.4256, 0.3636, 0.7504], ["O", 0.3622, 0.2125, 0.9615], ["O", 0.3759, 0.6897, 0.9662], ["P", 0.5093, 0.6851, 0.9521], ["O", 0.2555, 0.853, 0.8825], ["O", 0.88, 0.7664, 0.7356], ["O", 0.6813, 0.618, 0.8726], ["O", 0.1025, 0.862, 0.8405], ["O", 0.3427, 0.6777, 0.6644], ["Y", 0.5691, 0.3809, 0.8598], ["O", 0.5122, 0.9915, 0.963], ["Y", 0.5037, 0.9989, 0.7479], ["Y", 0.0022, 0.1437, 0.8718], ["O", 0.8941, 0.3411, 0.8019], ["O", 0.5309, 0.3889, 0.8034], ["O", 0.6867, 0.3584, 0.6658], ["O", 0.4761, 0.1389, 0.9201], ["O", 0.3325, 0.3393, 0.8557], ["Y", 0.31, 0.3317, 0.6945], ["O", 0.1327, 0.6437, 0.844], ["O", 0.393, 0.7674, 0.7264], ["O", 0.6801, 0.8721, 0.666], ["O", 0.8133, 0.6385, 0.9634], ["Y", 0.7939, 0.3163, 0.703], ["O", 0.5043, 0.7038, 0.9186], ["O", 0.5462, 0.1434, 0.8493], ["O", 0.5281, 0.3958, 0.9197], ["P", 0.8931, 0.2618, 0.7722], ["Y", 0.1913, 0.3316, 0.7623], ["Y", 0.3422, 0.8588, 0.9277], ["O", 0.3073, 0.9691, 0.7093], ["P", 0.0878, 0.4561, 0.9388], ["O", 0.9968, 0.4931, 0.6691], ["Y", 0.4839, 0.7617, 0.8051], ["P", 0.937, 0.9768, 0.9262], ["O", 0.6187, 0.9143, 0.7698], ["Y", 0.7351, 0.1888, 0.9233], ["P", 0.2739, 0.4367, 0.8429]]}, "structure_after_r2scan": {"lattice_angstrom": [[9.228, 5.328, 0.0], [-9.228, 5.328, 0.0], [0.0, 0.0, 43.673]], "sites_fractional": [["Si", 0.9982, 0.4957, 0.6303], ["Si", 0.1596, 0.8254, 0.6274], ["Si", 0.0049, 0.0001, 0.6257], ["Si", 0.1679, 0.3323, 0.6272], ["Si", 0.3342, 0.6645, 0.6274], ["Si", 0.3345, 0.1609, 0.6255], ["Si", 0.4988, 0.4965, 0.629], ["Si", 0.6675, 0.8358, 0.6266], ["Si", 0.4962, 0.9985, 0.6257], ["Si", 0.6727, 0.3391, 0.6292], ["Si", 0.8366, 0.6715, 0.6291], ["Si", 0.8361, 0.1606, 0.6271], ["C", 0.1647, 0.6615, 0.6136], ["C", 0.3296, 0.9944, 0.6123], ["C", 0.1716, 0.1673, 0.6123], ["C", 0.3353, 0.4988, 0.613], ["C", 0.5009, 0.8346, 0.6131], ["C", 0.5016, 0.3306, 0.614], ["C", 0.6655, 0.6663, 0.6147], ["C", 0.8349, 0.9978, 0.6122], ["C", 0.6687, 0.1666, 0.6149], ["C", 0.8363, 0.5032, 0.6141], ["C", 0.9995, 0.8321, 0.6121], ["C", 0.9983, 0.3301, 0.614], ["Si", 0.1653, 0.6649, 0.5704], ["Si", 0.3319, 0.9985, 0.5693], ["Si", 0.1682, 0.1671, 0.5695], ["Si", 0.3339, 0.4997, 0.5702], ["Si", 0.5, 0.8334, 0.5698], ["Si", 0.5003, 0.3331, 0.5703], ["Si", 0.6662, 0.6665, 0.5706], ["Si", 0.8335, 0.9995, 0.5694], ["Si", 0.6676, 0.1672, 0.5704], ["Si", 0.8345, 0.5012, 0.5707], ["Si", 0.9995, 0.8323, 0.5697], ["Si", 0.9994, 0.3332, 0.5704], ["C", 0.1667, 0.5, 0.5556], ["C", 0.3333, 0.8333, 0.5556], ["C", 0.1667, 1.0, 0.5556], ["C", 0.3333, 0.3333, 0.5556], ["C", 0.5, 0.6667, 0.5556], ["C", 0.5, 0.1667, 0.5556], ["C", 0.6667, 0.5, 0.5556], ["C", 0.8333, 0.8333, 0.5556], ["C", 0.6667, 1.0, 0.5556], ["C", 0.8333, 0.3333, 0.5556], ["C", 0.0, 0.6667, 0.5556], ["C", 0.0, 0.1667, 0.5556], ["Si", 0.1667, 0.5, 0.5122], ["Si", 0.3333, 0.8333, 0.5122], ["Si", 0.1667, 1.0, 0.5122], ["Si", 0.3333, 0.3333, 0.5122], ["Si", 0.5, 0.6667, 0.5122], ["Si", 0.5, 0.1667, 0.5122], ["Si", 0.6667, 0.5, 0.5122], ["Si", 0.8333, 0.8333, 0.5122], ["Si", 0.6667, 1.0, 0.5122], ["Si", 0.8333, 0.3333, 0.5122], ["Si", 0.0, 0.6667, 0.5122], ["Si", 0.0, 0.1667, 0.5122], ["C", 0.1667, 0.6667, 0.4977], ["C", 0.3333, 0.0, 0.4977], ["C", 0.1667, 0.1667, 0.4977], ["C", 0.3333, 0.5, 0.4977], ["C", 0.5, 0.8333, 0.4977], ["C", 0.5, 0.3333, 0.4977], ["C", 0.6667, 0.6667, 0.4977], ["C", 0.8333, 0.0, 0.4977], ["C", 0.6667, 0.1667, 0.4977], ["C", 0.8333, 0.5, 0.4977], ["C", 0.0, 0.8333, 0.4977], ["C", 0.0, 0.3333, 0.4977], ["Si", 0.1667, 0.6667, 0.4545], ["Si", 0.3333, 0.0, 0.4545], ["Si", 0.1667, 0.1667, 0.4545], ["Si", 0.3333, 0.5, 0.4545], ["Si", 0.5, 0.8333, 0.4545], ["Si", 0.5, 0.3333, 0.4545], ["Si", 0.6667, 0.6667, 0.4545], ["Si", 0.8333, 0.0, 0.4545], ["Si", 0.6667, 0.1667, 0.4545], ["Si", 0.8333, 0.5, 0.4545], ["Si", 0.0, 0.8333, 0.4545], ["Si", 0.0, 0.3333, 0.4545], ["C", 1.0, 0.5, 0.4402], ["C", 0.1667, 0.8333, 0.4402], ["C", 0.0, 0.0, 0.4402], ["C", 0.1667, 0.3333, 0.4402], ["C", 0.3333, 0.6667, 0.4402], ["C", 0.3333, 0.1667, 0.4402], ["C", 0.5, 0.5, 0.4402], ["C", 0.6667, 0.8333, 0.4402], ["C", 0.5, 1.0, 0.4402], ["C", 0.6667, 0.3333, 0.4402], ["C", 0.8333, 0.6667, 0.4402], ["C", 0.8333, 0.1667, 0.4402], ["Si", 1.0, 0.5, 0.3969], ["Si", 0.1667, 0.8333, 0.3969], ["Si", 0.0, 0.0, 0.3969], ["Si", 0.1667, 0.3333, 0.3969], ["Si", 0.3333, 0.6667, 0.3969], ["Si", 0.3333, 0.1667, 0.3969], ["Si", 0.5, 0.5, 0.3969], ["Si", 0.6667, 0.8333, 0.3969], ["Si", 0.5, 1.0, 0.3969], ["Si", 0.6667, 0.3333, 0.3969], ["Si", 0.8333, 0.6667, 0.3969], ["Si", 0.8333, 0.1667, 0.3969], ["C", 0.1667, 0.6667, 0.3824], ["C", 0.3333, 0.0, 0.3824], ["C", 0.1667, 0.1667, 0.3824], ["C", 0.3333, 0.5, 0.3824], ["C", 0.5, 0.8333, 0.3824], ["C", 0.5, 0.3333, 0.3824], ["C", 0.6667, 0.6667, 0.3824], ["C", 0.8333, 0.0, 0.3824], ["C", 0.6667, 0.1667, 0.3824], ["C", 0.8333, 0.5, 0.3824], ["C", 0.0, 0.8333, 0.3824], ["C", 0.0, 0.3333, 0.3824], ["H", 0.1667, 0.6667, 0.3579], ["H", 0.3333, 0.0, 0.3579], ["H", 0.1667, 0.1667, 0.3579], ["H", 0.3333, 0.5, 0.3579], ["H", 0.5, 0.8333, 0.3579], ["H", 0.5, 0.3333, 0.3579], ["H", 0.6667, 0.6667, 0.3579], ["H", 0.8333, 0.0, 0.3579], ["H", 0.6667, 0.1667, 0.3579], ["H", 0.8333, 0.5, 0.3579], ["H", 0.0, 0.8333, 0.3579], ["H", 0.0, 0.3333, 0.3579], ["Si", 0.997, 0.4982, 0.0005], ["Si", 0.1688, 0.8364, 0.9971], ["Si", 0.9934, 0.9967, 0.9985], ["Si", 0.1612, 0.3419, 0.9982], ["Si", 0.3374, 0.6713, 0.0034], ["Si", 0.335, 0.1718, 0.999], ["Si", 0.5003, 0.5064, 0.0024], ["Si", 0.666, 0.8336, 0.0033], ["Si", 0.5025, 0.9998, 0.9989], ["Si", 0.6618, 0.3298, 0.9997], ["Si", 0.8293, 0.6612, 0.9986], ["Si", 0.8304, 0.168, 0.0003], ["C", 0.1663, 0.6678, 0.0133], ["C", 0.3343, 0.0041, 0.0129], ["C", 0.1639, 0.1698, 0.0104], ["C", 0.3305, 0.4998, 0.015], ["C", 0.5011, 0.8362, 0.0165], ["C", 0.4996, 0.3375, 0.0139], ["C", 0.6679, 0.6678, 0.0159], ["C", 0.8326, 0.0009, 0.0145], ["C", 0.6639, 0.1672, 0.0147], ["C", 0.8304, 0.4962, 0.0139], ["C", 0.999, 0.8327, 0.0123], ["C", 0.9982, 0.3343, 0.0151], ["Si", 0.1664, 0.667, 0.0573], ["Si", 0.3336, 0.0008, 0.0567], ["Si", 0.1658, 0.1671, 0.0564], ["Si", 0.3321, 0.4993, 0.0581], ["Si", 0.5003, 0.8345, 0.0587], ["Si", 0.5004, 0.3339, 0.0577], ["Si", 0.6674, 0.6668, 0.0583], ["Si", 0.8332, 0.9999, 0.0577], ["Si", 0.666, 0.1668, 0.0575], ["Si", 0.8325, 0.4985, 0.0574], ["Si", 0.9998, 0.8332, 0.0565], ["Si", 0.9998, 0.3335, 0.0578], ["C", 0.1667, 0.5, 0.0719], ["C", 0.3333, 0.8333, 0.0719], ["C", 0.1667, 1.0, 0.0719], ["C", 0.3333, 0.3333, 0.0719], ["C", 0.5, 0.6667, 0.0719], ["C", 0.5, 0.1667, 0.0719], ["C", 0.6667, 0.5, 0.0719], ["C", 0.8333, 0.8333, 0.0719], ["C", 0.6667, 1.0, 0.0719], ["C", 0.8333, 0.3333, 0.0719], ["C", 0.0, 0.6667, 0.0719], ["C", 0.0, 0.1667, 0.0719], ["Si", 0.1667, 0.5, 0.1153], ["Si", 0.3333, 0.8333, 0.1153], ["Si", 0.1667, 1.0, 0.1153], ["Si", 0.3333, 0.3333, 0.1153], ["Si", 0.5, 0.6667, 0.1153], ["Si", 0.5, 0.1667, 0.1153], ["Si", 0.6667, 0.5, 0.1153], ["Si", 0.8333, 0.8333, 0.1153], ["Si", 0.6667, 1.0, 0.1153], ["Si", 0.8333, 0.3333, 0.1153], ["Si", 0.0, 0.6667, 0.1153], ["Si", 0.0, 0.1667, 0.1153], ["C", 0.1667, 0.6667, 0.1297], ["C", 0.3333, 0.0, 0.1297], ["C", 0.1667, 0.1667, 0.1297], ["C", 0.3333, 0.5, 0.1297], ["C", 0.5, 0.8333, 0.1297], ["C", 0.5, 0.3333, 0.1297], ["C", 0.6667, 0.6667, 0.1297], ["C", 0.8333, 0.0, 0.1297], ["C", 0.6667, 0.1667, 0.1297], ["C", 0.8333, 0.5, 0.1297], ["C", 0.0, 0.8333, 0.1297], ["C", 0.0, 0.3333, 0.1297], ["Si", 0.1667, 0.6667, 0.173], ["Si", 0.3333, 0.0, 0.173], ["Si", 0.1667, 0.1667, 0.173], ["Si", 0.3333, 0.5, 0.173], ["Si", 0.5, 0.8333, 0.173], ["Si", 0.5, 0.3333, 0.173], ["Si", 0.6667, 0.6667, 0.173], ["Si", 0.8333, 0.0, 0.173], ["Si", 0.6667, 0.1667, 0.173], ["Si", 0.8333, 0.5, 0.173], ["Si", 0.0, 0.8333, 0.173], ["Si", 0.0, 0.3333, 0.173], ["C", 1.0, 0.5, 0.1873], ["C", 0.1667, 0.8333, 0.1873], ["C", 0.0, 0.0, 0.1873], ["C", 0.1667, 0.3333, 0.1873], ["C", 0.3333, 0.6667, 0.1873], ["C", 0.3333, 0.1667, 0.1873], ["C", 0.5, 0.5, 0.1873], ["C", 0.6667, 0.8333, 0.1873], ["C", 0.5, 1.0, 0.1873], ["C", 0.6667, 0.3333, 0.1873], ["C", 0.8333, 0.6667, 0.1873], ["C", 0.8333, 0.1667, 0.1873], ["Si", 1.0, 0.5, 0.2306], ["Si", 0.1667, 0.8333, 0.2306], ["Si", 0.0, 0.0, 0.2306], ["Si", 0.1667, 0.3333, 0.2306], ["Si", 0.3333, 0.6667, 0.2306], ["Si", 0.3333, 0.1667, 0.2306], ["Si", 0.5, 0.5, 0.2306], ["Si", 0.6667, 0.8333, 0.2306], ["Si", 0.5, 1.0, 0.2306], ["Si", 0.6667, 0.3333, 0.2306], ["Si", 0.8333, 0.6667, 0.2306], ["Si", 0.8333, 0.1667, 0.2306], ["C", 0.1667, 0.6667, 0.2451], ["C", 0.3333, 0.0, 0.2451], ["C", 0.1667, 0.1667, 0.2451], ["C", 0.3333, 0.5, 0.2451], ["C", 0.5, 0.8333, 0.2451], ["C", 0.5, 0.3333, 0.2451], ["C", 0.6667, 0.6667, 0.2451], ["C", 0.8333, 0.0, 0.2451], ["C", 0.6667, 0.1667, 0.2451], ["C", 0.8333, 0.5, 0.2451], ["C", 0.0, 0.8333, 0.2451], ["C", 0.0, 0.3333, 0.2451], ["H", 0.1667, 0.6667, 0.2696], ["H", 0.3333, 0.0, 0.2696], ["H", 0.1667, 0.1667, 0.2696], ["H", 0.3333, 0.5, 0.2696], ["H", 0.5, 0.8333, 0.2696], ["H", 0.5, 0.3333, 0.2696], ["H", 0.6667, 0.6667, 0.2696], ["H", 0.8333, 0.0, 0.2696], ["H", 0.6667, 0.1667, 0.2696], ["H", 0.8333, 0.5, 0.2696], ["H", 0.0, 0.8333, 0.2696], ["H", 0.0, 0.3333, 0.2696], ["O", 0.8755, 0.9128, 0.8542], ["Y", 0.6876, 0.5581, 0.7001], ["O", 0.4617, 0.1441, 0.7745], ["O", 0.1846, 0.8379, 0.9606], ["O", 0.168, 0.3265, 0.6636], ["O", 0.9804, 0.3413, 0.916], ["O", 0.5742, 0.977, 0.8936], ["P", 0.9771, 0.7214, 0.7562], ["O", 0.4769, 0.004, 0.6641], ["O", 0.8475, 0.8069, 0.9175], ["O", 0.8407, 0.6885, 0.6663], ["O", 0.198, 0.3634, 0.8087], ["O", 0.1501, 0.1416, 0.7233], ["O", 0.7242, 0.1853, 0.7589], ["Y", 0.1862, 0.6656, 0.6938], ["O", 0.2497, 0.1588, 0.7909], ["O", 0.846, 0.9577, 0.7094], ["Y", 0.7863, 0.5706, 0.9153], ["Y", 0.9181, 0.4095, 0.8567], ["O", 0.9812, 0.3335, 0.7465], ["O", 0.1914, 0.5896, 0.9238], ["O", 0.7447, 0.3637, 0.8936], ["P", 0.1171, 0.7342, 0.8627], ["O", 0.0165, 0.0116, 0.6619], ["O", 0.0683, 0.6864, 0.7355], ["P", 0.4048, 0.6136, 0.7352], ["O", 0.8305, 0.1721, 0.9644], ["O", 0.2749, 0.4779, 0.7196], ["O", 0.0653, 0.873, 0.7713], ["O", 0.4971, 0.5365, 0.9641], ["O", 0.1458, 0.8162, 0.6644], ["O", 0.9705, 0.9873, 0.9609], ["O", 0.7022, 0.7358, 0.8025], ["O", 0.5524, 0.636, 0.7254], ["Y", 0.681, 0.8116, 0.881], ["P", 0.413, 0.067, 0.6872], ["O", 0.748, 0.4385, 0.7317], ["O", 0.7607, 0.4556, 0.8326], ["O", 0.7851, 0.1532, 0.8638], ["O", 0.9735, 0.6489, 0.8813], ["P", 0.6177, 0.0445, 0.8603], ["O", 0.3622, 0.8534, 0.7893], ["O", 0.1563, 0.3813, 0.9605], ["O", 0.3781, 0.5573, 0.8437], ["P", 0.4064, 0.2521, 0.7797], ["Y", 0.0534, 0.9284, 0.7005], ["O", 0.3734, 0.5732, 0.7691], ["Y", 0.7212, 0.387, 0.7822], ["Y", 0.253, 0.9528, 0.8036], ["O", 0.92, 0.12, 0.7781], ["P", 0.4897, 0.2551, 0.9384], ["O", 0.6628, 0.0304, 0.707], ["O", 0.8351, 0.1359, 0.6666], ["O", 0.6468, 0.809, 0.965], ["O", 0.4999, 0.4805, 0.6664], ["Y", 0.8382, 0.7, 0.8323], ["O", 0.1103, 0.3627, 0.8599], ["O", 0.6314, 0.3058, 0.9606], ["P", 0.7562, 0.9916, 0.6877], ["O", 0.991, 0.4864, 0.9623], ["O", 0.5944, 0.912, 0.8418], ["O", 0.3406, 0.1398, 0.6666], ["O", 0.8523, 0.0322, 0.9125], ["Y", 0.7962, 0.8806, 0.7638], ["O", 0.898, 0.6181, 0.7828], ["O", 0.5256, 0.1776, 0.7083], ["O", 0.0874, 0.0432, 0.9095], ["O", 0.4104, 0.3361, 0.7512], ["O", 0.3588, 0.2049, 0.9611], ["O", 0.3759, 0.6851, 0.9653], ["P", 0.5081, 0.6775, 0.9515], ["O", 0.2488, 0.8307, 0.8818], ["O", 0.8699, 0.7424, 0.7347], ["O", 0.678, 0.6032, 0.8728], ["O", 0.0923, 0.8349, 0.8402], ["O", 0.3408, 0.6713, 0.6638], ["Y", 0.5587, 0.359, 0.8605], ["O", 0.5118, 0.9878, 0.9624], ["Y", 0.4946, 0.9723, 0.7479], ["Y", 0.022, 0.1252, 0.8695], ["O", 0.8839, 0.3206, 0.801], ["O", 0.5093, 0.355, 0.8046], ["O", 0.6861, 0.3553, 0.6662], ["O", 0.47, 0.1291, 0.9194], ["O", 0.2945, 0.2915, 0.8555], ["Y", 0.3048, 0.3138, 0.6945], ["O", 0.1246, 0.6194, 0.8436], ["O", 0.383, 0.7415, 0.7266], ["O", 0.6742, 0.8631, 0.6651], ["O", 0.8072, 0.63, 0.9631], ["Y", 0.7852, 0.298, 0.7037], ["O", 0.5057, 0.6905, 0.9179], ["O", 0.5382, 0.1207, 0.8489], ["O", 0.5215, 0.3843, 0.9188], ["P", 0.8772, 0.2359, 0.772], ["Y", 0.1733, 0.3008, 0.7611], ["Y", 0.34, 0.8527, 0.9274], ["O", 0.3024, 0.9498, 0.7085], ["P", 0.0842, 0.451, 0.9387], ["O", 0.9951, 0.4863, 0.6682], ["Y", 0.4799, 0.7369, 0.8052], ["P", 0.9428, 0.966, 0.9258], ["O", 0.6093, 0.8828, 0.768], ["Y", 0.7331, 0.175, 0.9226], ["P", 0.2528, 0.4018, 0.8415]]}, "definitions": "The barrier for holes is the channel's valence edge less the insulator's, and that for electrons is the insulator's conduction edge less the channel's. By our own rule, the glass's valence edge passes over one filled level for every 20 anions, which in oxides usually puts it 0.2 to 0.7 eV under the highest, and with nitrogen can put it further. Its conduction edge passes over up to as many empty levels that are spread over fewer than ten atoms.", "run_times": ["r²SCAN and HSE06 on the channel's crystal (8 atoms): 8 s on 16 vCPUs (Intel Xeon).", "melt, quench and vibrations of the glass with PET-MAD, 6 runs (104 atoms): 1,890 to 2,633 s each on 4 vCPUs (AMD EPYC).", "r²SCAN relaxation of the glass in the DFT code, 6 runs (104 atoms): 141 to 347 s each on 16 vCPUs (AMD EPYC, Intel Xeon).", "levels of the glass in the DFT code, once with HSE06 and twice with dielectric-dependent PBE0, 6 runs (104 atoms): 183 to 404 s each on 16 vCPUs (AMD EPYC, Intel Xeon).", "melt and quench of the insulator on the channel with PET-MAD, 10 runs (273 atoms): 1,153 to 1,416 s each on 16 vCPUs (AMD EPYC).", "r²SCAN relaxation of the stack in the DFT code, 10 runs (369 atoms): 202 to 461 s each on 16 vCPUs (AMD EPYC, Intel Xeon)."]}